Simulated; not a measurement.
{"formula": "CaAgAu2Zn2", "space_group": "P-3m1", "property": "plasma frequency and Fermi velocity", "method": {"name": "r²SCAN", "program": "The DFT code and BoltzTraP2 26.3.1", "known_error": "In our tests on 28 metals, its plasma frequencies missed the measured ones by 13% in the median and were mostly too high, most of all in the magnets Fe and FeSn, at 1.7 and 2.6 times the measured."}, "notes": ["BoltzTraP2 interpolated the bands from 238 irreducible k-points. The sums over the Fermi surface are at 300 K, without spin–orbit coupling. The plasma frequency is Drude's, unscreened. All electrons are taken to have one mean free path λ, which isn't calculated. Correlations that make electrons heavier are left out."], "structure": {"cell": {"a": 4.469, "c": 6.63}, "sites": [["Ca", "1a", 0, 0, 0], ["Ag", "1b", 0, 0, 0.5], ["Au", "2d", "1/3", "2/3", 0.2765], ["Zn", "2d", "1/3", "2/3", 0.6896]], "relaxed_in": "r²SCAN", "starting_structure": "a calculated one from the Alexandria database"}, "values": {"plasma_frequency_eV": 6.12, "rms_fermi_velocity_1e5_m_per_s": 9.17, "resistivity_times_mean_free_path_1e-16_ohm_m2": 12.8, "lowest_plasma_frequency_eV": 4.64, "highest_plasma_frequency_eV": 6.74, "resistivity_times_mean_free_path_along_best_axis_1e-16_ohm_m2": 10.8, "resistivity_times_mean_free_path_along_worst_axis_1e-16_ohm_m2": 20.2}, "ground_state": {"method": "r²SCAN", "program": "dft", "energy_above_hull_meV_per_atom": 8, "magnetic_order": "none"}, "notes_on_the_results": {"notes": ["The plasma frequency is 6.74 eV in the ab plane and 4.64 along c, with a root mean square of 6.12. On their own k-mesh, these sums have 0.33 states per eV and atom at the Fermi level.", "The resistivity times λ is 10.8 × 10⁻¹⁶ Ω m² in the ab plane and 20.2 along c, with a harmonic mean of 12.8."]}, "run_times": {"this_property": ["r²SCAN single point with band energies, 2 runs (6 atoms, 450 k-points): 14 s (bands at 82 k-points) and 23 s (bands at 238 k-points) on 4 vCPUs (AMD EPYC).", "r²SCAN single point with band energies (6 atoms, 450 k-points, bands at 320 k-points): 10 s on 16 vCPUs (AMD EPYC).", "BoltzTraP2, band interpolation and Boltzmann transport, 2 runs (6 atoms, 5 bands): 19 s (82 irreducible k-points) and 21 s (238 irreducible k-points) on 4 vCPUs (AMD EPYC).", "Together these used 7.8 vCPU-minutes."]}}